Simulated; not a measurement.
{"formula": "CaRh4In", "space_group": "F-43m", "property": "optical response and colour of a metal", "method": {"name": "r²SCAN", "program": "dft", "known_error": "In our tests on 21 metals, its reflectance near 633 nm missed the measured one by 4 percentage points in the median, but by 19 to 28 in copper, TiN and AuAl₂, and in an earlier test by 38 in VN."}, "notes": ["The spectrum is that of independent particles, without local fields or spin–orbit coupling. The free electrons' damping isn't calculated, but taken as 0.1 eV. The transitions between bands are smeared by 0.1 eV, and their lifetimes, which would smooth peaks and dips, are left out.", "A reflectance is a flat surface's at normal incidence, and the colour is that of its mirror reflection in daylight. They and ε are means over polarisations. The film is free-standing and has that mean ε, and the sunlight is AM1.5G. The sphere is far smaller than the wavelength, and a value for a range is a mean over photon energy.", "The lowest plasmon is taken as the first energy at which ε₁ rises through zero with an ε₂ under 2, or under 5 if that zero is sharp. The strongest peak of energy loss can lie far higher. Over 8 eV ε₁ often grazes zero, so the plasmon can be many eV wide, and another zero could have counted. Its energy hasn't been tested against measurement."], "structure": {"cell": {"a": 7.401}, "sites": [["Ca", "4a", 0, 0, 0], ["Rh", "16e", 0.6245, 0.6245, 0.6245], ["In", "4c", 0.25, 0.25, 0.25]], "relaxed_in": "r²SCAN", "starting_structure": "a calculated one from the Alexandria database"}, "values": {"unscreened_plasma_energy_of_free_electrons_eV": 4.36, "lowest_plasmon_eV": 10.03, "interband_onset_eV": null, "reflectance_percent": {"450 nm": 66, "550 nm": 68, "633 nm": 71, "650 nm": 71}, "permittivity_at_633_nm": {"ε1": -16, "ε2": 26}, "interband_ε2": {"0.5 eV": 111, "0.75 eV": 84, "1 eV": 54, "1.25 eV": 40, "1.5 eV": 35, "2 eV": 24, "3 eV": 10, "5 eV": 8.0}, "plasmonic_quality_−ε1/ε2_at_633_nm": 0.6, "colour_CIELAB": {"L*": 86, "a*": 1, "b*": 2, "C*": 3}, "sunlight_absorbed_by_an_opaque_piece_percent": 30, "daylight_through_a_10_nm_film_percent": 19, "absorption_of_a_small_sphere_in_water_um2_per_um3": {"400 to 700 nm": 15, "700 to 1350 nm": 3.4}, "mean_interband_ε2_from_800_to_2500_nm": 60}, "ground_state": {"method": "r²SCAN", "program": "dft", "energy_above_hull_meV_per_atom": 85, "magnetic_order": "none"}, "notes_on_the_results": {"notes": ["With the transitions between bands, the lowest plasmon lies at 10.03 eV, where the mean ε₁ rises through zero and ε₂, with the free electrons' part, is 1.3.", "Up to 8 eV, the mean ε₂ of the transitions between bands has a local peak of 8.1 at 4.9 eV. It is already over 1 at 0.3 eV, the lowest energy that is looked at, so no onset is given. A clear window, in which it stays under 1 just above the plasmon, is looked for only where the plasmon lies under 5 eV.", "Between 0.5 and 5 eV, a small sphere of it in water absorbs with its most prominent peak at 4.32 eV, where its cross-section for each volume is 70 μm² per μm³ and ε is −2.1 + 6.3i. The sphere's plasmon needs ε₁ near −3.5 and a small ε₂."]}, "run_times": {"this_property": ["r²SCAN single point with independent-particle optics (6 atoms, 9×9×9 k-mesh, 103 bands, k·p interpolation between the k-points): 23 s on 4 vCPUs (AMD EPYC)."]}}